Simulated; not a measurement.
{"material": "amorphous Ga₂O₃ on Ge", "family": "amorphous insulators on silicon, germanium and other cubic channels", "design": {"channel": "Ge", "host": "Ga", "guest": null, "share": 0.3, "nitrogen": 0}, "what": "one periodic stack of amorphous Ga₂O₃ and Ge(001), with two interfaces", "formula": "Ga60Ge88O106", "method": "A stack is periodic, with two abrupt interfaces on Ge(001), and has no native oxide, interlayer, hydrogen or fixed charge. The insulator has just enough extra anions to take the electrons of the faces' cut bonds. The insulator was melted and quenched between the faces by the learned potential PET-MAD, with every mass set to 25 u, under restraints that keep the channel whole, its back bonds free of anions, the anions apart and the film unpolarised. Then r²SCAN relaxed it for up to about eight steps at one k-point, with the channel's inner planes held, and lined up the two sides by the potentials at their atoms. The insulator's edges are medians over 6 cells of the glass alone, which PET-MAD quenched and r²SCAN relaxed. They are from PBE0 with 1/ε∞ of exact exchange, in one snapshot of PET-MAD's zero-point and 300 K vibrations. The channel's edges are HSE06's at r²SCAN's lattice, with the valence edge raised as spin–orbit coupling raises r²SCAN's. The code is our DFT code, but for the channel's lattice and spin–orbit shift and the glass's ε∞, which are VASP's.", "check_against_measurements": {"summary": "This method failed its check, against internal photoemission from one group on 12 channels and photoemission from seven groups on silicon. Between channels, a change in the insulator's conduction edge over the channel's valence edge was 0.68 eV off (root mean square), where 0.5 was allowed and predicting no change gives 0.70. A change of insulator was 0.69 eV off for electrons, against 0.64, and 0.87 for holes, against 0.92. Without silica, both were about twice as far off as predicting no change. Against internal photoemission, the conduction edges of insulators other than silica lay 0.5 eV too low on silicon, on average, and 0.5 eV too high on germanium. Barriers for holes were 0.7 eV too high on average, and Al₂O₃'s and HfO₂'s on silicon 0.9 to 2.3 eV too high. Nine of the alloy channels weren't compared, SiGe among them. The channel's gap, which the barrier for electrons subtracts, is unchecked, as are the density, the permittivity and the bonds.", "properties": {}}, "caveats": ["The potential feels no long-range field, and it sets where the ions near the interface end up, and so the interface's dipole. Melting eight pairs again in r²SCAN moved their mean barriers by up to 0.7 eV, and the standard errors leave that out.", "A stack has a gap if r²SCAN gives it over 0.3 eV at its one k-point. The others are averaged in, and the mean is unsound if they are the majority.", "By our own rule, a cell is partly crystallised if its cations' strongest Bragg peak is over half a perfect crystal's. Glassy ones have 0.15 to 0.4 of it, and some lie between.", "The hybrid's gaps of these glasses can miss those of real films by about 2 eV either way. Silica's is 9.9 eV against a measured 8.9 (Afanas'ev and Stesmans, 2000)."], "this_stack": {"electron_barrier_ev": 0.59, "hole_barrier_ev": 3.478, "r2scan_gap_at_one_k_point_ev": 0.844}, "mean_of_all_stacks": {"electron_barrier_ev": 0.398, "hole_barrier_ev": 3.67, "percent_with_a_gap": 70.0}, "partly_crystallised": false, "strongest_bragg_peak_of_the_cations": 0.208, "mean_atom_of_the_channel_faces": {"bonds_to_insulator_anions": 2.125, "bonds_to_insulator_cations": 0.062, "bonds_along_the_face": 0.0, "share_with_under_four_bonds": 0.0}, "largest_force_left_ev_angstrom": 0.031, "quench_ps": 14.7, "structure_from_learned_potential": {"lattice_angstrom": [[11.361, 0.0, 0.0], [0.0, 11.361, 0.0], [0.0, 0.0, 32.824]], "sites_fractional": [["Ge", 0.9738, 0.9668, 0.4402], ["Ge", 0.2646, 0.2779, 0.4329], ["Ge", 0.032, 0.5274, 0.434], ["Ge", 0.2649, 0.7179, 0.4376], ["Ge", 0.533, 0.0223, 0.4331], ["Ge", 0.7447, 0.2388, 0.4348], ["Ge", 0.4895, 0.4718, 0.4282], ["Ge", 0.7502, 0.7714, 0.4275], ["Ge", 0.126, 0.3806, 0.3885], ["Ge", 0.3746, 0.1238, 0.394], ["Ge", 0.1337, 0.8679, 0.3984], ["Ge", 0.3814, 0.6172, 0.3864], ["Ge", 0.6346, 0.3668, 0.388], ["Ge", 0.8829, 0.1193, 0.3934], ["Ge", 0.6264, 0.8873, 0.3839], ["Ge", 0.8774, 0.628, 0.3919], ["Ge", 0.9995, 0.2492, 0.3483], ["Ge", 0.2481, 0.9978, 0.3506], ["Ge", 0.0055, 0.7529, 0.349], ["Ge", 0.2503, 0.5004, 0.3444], ["Ge", 0.4985, 0.2466, 0.3473], ["Ge", 0.7578, 0.0087, 0.3449], ["Ge", 0.5013, 0.752, 0.3458], ["Ge", 0.7537, 0.5022, 0.3475], ["Ge", 0.125, 0.125, 0.3028], ["Ge", 0.375, 0.375, 0.3028], ["Ge", 0.125, 0.625, 0.3028], ["Ge", 0.375, 0.875, 0.3028], ["Ge", 0.625, 0.125, 0.3028], ["Ge", 0.875, 0.375, 0.3028], ["Ge", 0.625, 0.625, 0.3028], ["Ge", 0.875, 0.875, 0.3028], ["Ge", 0.0, 0.0, 0.2596], ["Ge", 0.25, 0.25, 0.2596], ["Ge", 0.0, 0.5, 0.2596], ["Ge", 0.25, 0.75, 0.2596], ["Ge", 0.5, 0.0, 0.2596], ["Ge", 0.75, 0.25, 0.2596], ["Ge", 0.5, 0.5, 0.2596], ["Ge", 0.75, 0.75, 0.2596], ["Ge", 0.125, 0.375, 0.2163], ["Ge", 0.375, 0.125, 0.2163], ["Ge", 0.125, 0.875, 0.2163], ["Ge", 0.375, 0.625, 0.2163], ["Ge", 0.625, 0.375, 0.2163], ["Ge", 0.875, 0.125, 0.2163], ["Ge", 0.625, 0.875, 0.2163], ["Ge", 0.875, 0.625, 0.2163], ["Ge", 0.0, 0.25, 0.1731], ["Ge", 0.25, 0.0, 0.1731], ["Ge", 0.0, 0.75, 0.1731], ["Ge", 0.25, 0.5, 0.1731], ["Ge", 0.5, 0.25, 0.1731], ["Ge", 0.75, 0.0, 0.1731], ["Ge", 0.5, 0.75, 0.1731], ["Ge", 0.75, 0.5, 0.1731], ["Ge", 0.125, 0.125, 0.1298], ["Ge", 0.375, 0.375, 0.1298], ["Ge", 0.125, 0.625, 0.1298], ["Ge", 0.375, 0.875, 0.1298], ["Ge", 0.625, 0.125, 0.1298], ["Ge", 0.875, 0.375, 0.1298], ["Ge", 0.625, 0.625, 0.1298], ["Ge", 0.875, 0.875, 0.1298], ["Ge", 0.0111, 0.9908, 0.0835], ["Ge", 0.2474, 0.2501, 0.0845], ["Ge", 0.9953, 0.5072, 0.0886], ["Ge", 0.2482, 0.7568, 0.0843], ["Ge", 0.4944, 0.0038, 0.0856], ["Ge", 0.759, 0.2396, 0.0865], ["Ge", 0.5007, 0.5013, 0.0847], ["Ge", 0.7495, 0.7509, 0.0848], ["Ge", 0.1162, 0.3839, 0.0466], ["Ge", 0.3773, 0.132, 0.0389], ["Ge", 0.1553, 0.8977, 0.0343], ["Ge", 0.384, 0.6406, 0.0414], ["Ge", 0.6298, 0.3641, 0.0471], ["Ge", 0.8891, 0.1194, 0.04], ["Ge", 0.622, 0.8795, 0.0438], ["Ge", 0.8866, 0.6343, 0.0417], ["Ge", 0.9868, 0.2781, 0.9982], ["Ge", 0.34, 0.0406, 0.97], ["Ge", 0.0404, 0.7338, 0.9978], ["Ge", 0.2431, 0.5142, 0.0074], ["Ge", 0.5479, 0.2223, 0.9938], ["Ge", 0.7491, 0.9978, 0.0003], ["Ge", 0.4899, 0.7864, 0.9934], ["Ge", 0.7646, 0.4851, 0.0086], ["O", 0.5013, 0.2311, 0.615], ["O", 0.4003, 0.7009, 0.6833], ["O", 0.4861, 0.7758, 0.7679], ["O", 0.1523, 0.6148, 0.4549], ["Ga", 0.8063, 0.2159, 0.8469], ["Ga", 0.8741, 0.9642, 0.5277], ["O", 0.9918, 0.0083, 0.4901], ["Ga", 0.7456, 0.352, 0.932], ["Ga", 0.7029, 0.2511, 0.7172], ["O", 0.8868, 0.2783, 0.5524], ["O", 0.367, 0.7301, 0.4778], ["O", 0.1207, 0.008, 0.8534], ["O", 0.6645, 0.1143, 0.9779], ["O", 0.8699, 0.98, 0.742], ["Ga", 0.3581, 0.4733, 0.9206], ["Ga", 0.6348, 0.8509, 0.7629], ["Ga", 0.4133, 0.031, 0.759], ["O", 0.8532, 0.3709, 0.9766], ["O", 0.5675, 0.7485, 0.9476], ["O", 0.3326, 0.4088, 0.6202], ["Ga", 0.0767, 0.1637, 0.8315], ["Ga", 0.7626, 0.7688, 0.841], ["Ga", 0.3699, 0.2634, 0.8504], ["Ga", 0.6165, 0.981, 0.5218], ["Ga", 0.2129, 0.2499, 0.7636], ["Ga", 0.6017, 0.0955, 0.6106], ["Ga", 0.657, 0.4749, 0.7632], ["Ga", 0.0882, 0.1549, 0.6638], ["Ga", 0.0024, 0.7868, 0.5793], ["O", 0.0618, 0.2135, 0.8846], ["Ga", 0.7943, 0.4995, 0.8464], ["Ga", 0.0273, 0.6539, 0.8187], ["O", 0.1737, 0.8102, 0.6972], ["O", 0.2581, 0.0511, 0.9259], ["O", 0.7563, 0.6133, 0.6776], ["Ga", 0.5854, 0.1556, 0.915], ["O", 0.0489, 0.7912, 0.7851], ["Ga", 0.6663, 0.8572, 0.9142], ["O", 0.7762, 0.7841, 0.7832], ["O", 0.0474, 0.4703, 0.9102], ["O", 0.5876, 0.9667, 0.6394], ["O", 0.8744, 0.6395, 0.8392], ["O", 0.6002, 0.2993, 0.5304], ["Ga", 0.9004, 0.5719, 0.7053], ["O", 0.6196, 0.1482, 0.4463], ["O", 0.922, 0.1819, 0.6522], ["Ga", 0.3294, 0.1631, 0.6894], ["O", 0.9197, 0.1169, 0.8242], ["Ga", 0.3378, 0.5237, 0.5795], ["Ga", 0.6965, 0.4823, 0.6525], ["O", 0.6503, 0.5263, 0.8176], ["Ga", 0.2348, 0.6956, 0.6599], ["Ga", 0.9413, 0.3758, 0.7699], ["O", 0.3134, 0.2475, 0.5546], ["O", 0.7545, 0.0676, 0.5108], ["Ga", 0.2816, 0.6952, 0.8658], ["O", 0.5443, 0.5103, 0.6336], ["Ga", 0.9178, 0.8774, 0.9245], ["O", 0.5933, 0.305, 0.9473], ["Ga", 0.8634, 0.0363, 0.6802], ["O", 0.973, 0.5474, 0.6522], ["O", 0.1353, 0.6105, 0.9811], ["O", 0.7194, 0.8674, 0.5412], ["Ga", 0.0915, 0.4434, 0.6658], ["Ga", 0.1076, 0.0663, 0.9084], ["O", 0.119, 0.6821, 0.8637], ["O", 0.2628, 0.6621, 0.7591], ["Ga", 0.5949, 0.4734, 0.5268], ["Ga", 0.4372, 0.3529, 0.7523], ["O", 0.7022, 0.1229, 0.8144], ["O", 0.0665, 0.2697, 0.7872], ["O", 0.1775, 0.1924, 0.7112], ["Ga", 0.8547, 0.262, 0.6091], ["O", 0.5473, 0.5318, 0.4733], ["O", 0.8145, 0.4899, 0.7481], ["O", 0.6588, 0.7404, 0.4677], ["O", 0.8441, 0.2406, 0.7472], ["O", 0.3714, 0.1923, 0.7588], ["O", 0.6153, 0.8682, 0.8263], ["O", 0.8492, 0.6958, 0.5889], ["O", 0.1038, 0.3164, 0.6322], ["Ga", 0.4767, 0.2307, 0.5586], ["Ga", 0.4596, 0.811, 0.823], ["O", 0.6044, 0.9987, 0.8959], ["Ga", 0.0229, 0.8404, 0.6708], ["Ga", 0.2495, 0.2741, 0.6074], ["O", 0.3781, 0.3805, 0.4526], ["O", 0.7125, 0.1039, 0.6921], ["Ga", 0.8998, 0.5464, 0.602], ["O", 0.505, 0.5199, 0.7442], ["Ga", 0.6966, 0.725, 0.5667], ["Ga", 0.1279, 0.3351, 0.9133], ["O", 0.2755, 0.6154, 0.9143], ["O", 0.5148, 0.9513, 0.48], ["O", 0.7346, 0.165, 0.5913], ["O", 0.0016, 0.999, 0.9407], ["O", 0.7503, 0.2197, 0.8985], ["O", 0.8529, 0.3629, 0.8244], ["Ga", 0.6291, 0.5966, 0.9216], ["O", 0.2517, 0.1733, 0.8247], ["O", 0.668, 0.5389, 0.9718], ["Ga", 0.4992, 0.5111, 0.8402], ["O", 0.0214, 0.4393, 0.7189], ["O", 0.3247, 0.8458, 0.8537], ["O", 0.5051, 0.1829, 0.8658], ["O", 0.9512, 0.9349, 0.5734], ["O", 0.7772, 0.8968, 0.958], ["Ga", 0.2984, 0.3694, 0.514], ["O", 0.4316, 0.3816, 0.817], ["O", 0.6503, 0.3458, 0.6757], ["O", 0.4135, 0.0284, 0.7009], ["O", 0.7943, 0.3022, 0.4807], ["O", 0.5029, 0.5073, 0.898], ["Ga", 0.0838, 0.5749, 0.5253], ["O", 0.7494, 0.5082, 0.5339], ["O", 0.3383, 0.6603, 0.6098], ["O", 0.029, 0.0049, 0.6789], ["O", 0.1994, 0.551, 0.6858], ["O", 0.2223, 0.4971, 0.5389], ["O", 0.0517, 0.5258, 0.7869], ["Ga", 0.1032, 0.6147, 0.9192], ["Ga", 0.5805, 0.99, 0.694], ["Ga", 0.4856, 0.6662, 0.6366], ["O", 0.802, 0.4204, 0.6158], ["O", 0.5311, 0.0722, 0.5579], ["O", 0.9909, 0.487, 0.4845], ["Ga", 0.9114, 0.8266, 0.7559], ["O", 0.4337, 0.0005, 0.8163], ["O", 0.854, 0.8801, 0.658], ["Ga", 0.4181, 0.6568, 0.7377], ["Ga", 0.5207, 0.693, 0.4894], ["O", 0.2466, 0.1398, 0.6387], ["Ga", 0.5793, 0.0409, 0.8396], ["O", 0.6058, 0.3192, 0.757], ["O", 0.2025, 0.2775, 0.4814], ["Ga", 0.1691, 0.5235, 0.7454], ["O", 0.9998, 0.7394, 0.9425], ["O", 0.4357, 0.4457, 0.5422], ["O", 0.0919, 0.7605, 0.6273], ["O", 0.6637, 0.7115, 0.8829], ["O", 0.5798, 0.0033, 0.7531], ["O", 0.6257, 0.7336, 0.6202], ["Ga", 0.7441, 0.2162, 0.5328], ["O", 0.6453, 0.8337, 0.7058], ["O", 0.0912, 0.2505, 0.9608], ["O", 0.5648, 0.6535, 0.5424], ["O", 0.3936, 0.8926, 0.9714], ["O", 0.747, 0.4829, 0.8992], ["Ga", 0.7301, 0.7763, 0.6624], ["O", 0.8218, 0.8718, 0.88], ["O", 0.8573, 0.8641, 0.4506], ["O", 0.2867, 0.3499, 0.8918], ["O", 0.0702, 0.7274, 0.534], ["Ga", 0.8315, 0.0994, 0.7769], ["Ga", 0.4808, 0.3625, 0.6484], ["Ga", 0.2666, 0.9899, 0.8301], ["O", 0.4561, 0.1417, 0.9538], ["O", 0.3187, 0.4279, 0.9715], ["Ga", 0.8787, 0.4185, 0.5217], ["O", 0.2612, 0.9463, 0.7729], ["O", 0.4141, 0.6492, 0.8357], ["O", 0.9869, 0.4904, 0.5606], ["Ga", 0.1903, 0.812, 0.7528], ["O", 0.2719, 0.4016, 0.7554], ["O", 0.413, 0.3049, 0.6939], ["O", 0.9468, 0.7304, 0.7123]]}, "structure_after_r2scan": {"lattice_angstrom": [[11.361, 0.0, 0.0], [0.0, 11.361, 0.0], [0.0, 0.0, 32.824]], "sites_fractional": [["Ge", 0.9703, 0.9666, 0.4403], ["Ge", 0.2614, 0.276, 0.4309], ["Ge", 0.0267, 0.5244, 0.4323], ["Ge", 0.2582, 0.7135, 0.4374], ["Ge", 0.5281, 0.0226, 0.4317], ["Ge", 0.7384, 0.2355, 0.4336], ["Ge", 0.4847, 0.4698, 0.4272], ["Ge", 0.7487, 0.7724, 0.4294], ["Ge", 0.1239, 0.3796, 0.3875], ["Ge", 0.3714, 0.1224, 0.3931], ["Ge", 0.1303, 0.8667, 0.3994], ["Ge", 0.3782, 0.617, 0.3864], ["Ge", 0.632, 0.3671, 0.3878], ["Ge", 0.8795, 0.1167, 0.3936], ["Ge", 0.6267, 0.8863, 0.3847], ["Ge", 0.8733, 0.6292, 0.3925], ["Ge", 0.9971, 0.2468, 0.3474], ["Ge", 0.2454, 0.9958, 0.3497], ["Ge", 0.0037, 0.7519, 0.349], ["Ge", 0.2493, 0.4995, 0.3437], ["Ge", 0.4972, 0.2456, 0.3467], ["Ge", 0.756, 0.0069, 0.3444], ["Ge", 0.5009, 0.7515, 0.3456], ["Ge", 0.7523, 0.502, 0.3469], ["Ge", 0.125, 0.125, 0.3028], ["Ge", 0.375, 0.375, 0.3028], ["Ge", 0.125, 0.625, 0.3028], ["Ge", 0.375, 0.875, 0.3028], ["Ge", 0.625, 0.125, 0.3028], ["Ge", 0.875, 0.375, 0.3028], ["Ge", 0.625, 0.625, 0.3028], ["Ge", 0.875, 0.875, 0.3028], ["Ge", 0.0, 0.0, 0.2596], ["Ge", 0.25, 0.25, 0.2596], ["Ge", 0.0, 0.5, 0.2596], ["Ge", 0.25, 0.75, 0.2596], ["Ge", 0.5, 0.0, 0.2596], ["Ge", 0.75, 0.25, 0.2596], ["Ge", 0.5, 0.5, 0.2596], ["Ge", 0.75, 0.75, 0.2596], ["Ge", 0.125, 0.375, 0.2163], ["Ge", 0.375, 0.125, 0.2163], ["Ge", 0.125, 0.875, 0.2163], ["Ge", 0.375, 0.625, 0.2163], ["Ge", 0.625, 0.375, 0.2163], ["Ge", 0.875, 0.125, 0.2163], ["Ge", 0.625, 0.875, 0.2163], ["Ge", 0.875, 0.625, 0.2163], ["Ge", 0.0, 0.25, 0.1731], ["Ge", 0.25, 0.0, 0.1731], ["Ge", 0.0, 0.75, 0.1731], ["Ge", 0.25, 0.5, 0.1731], ["Ge", 0.5, 0.25, 0.1731], ["Ge", 0.75, 0.0, 0.1731], ["Ge", 0.5, 0.75, 0.1731], ["Ge", 0.75, 0.5, 0.1731], ["Ge", 0.125, 0.125, 0.1298], ["Ge", 0.375, 0.375, 0.1298], ["Ge", 0.125, 0.625, 0.1298], ["Ge", 0.375, 0.875, 0.1298], ["Ge", 0.625, 0.125, 0.1298], ["Ge", 0.875, 0.375, 0.1298], ["Ge", 0.625, 0.625, 0.1298], ["Ge", 0.875, 0.875, 0.1298], ["Ge", 0.0111, 0.9912, 0.0837], ["Ge", 0.2452, 0.2511, 0.0852], ["Ge", 0.9941, 0.5077, 0.0884], ["Ge", 0.2479, 0.7569, 0.0843], ["Ge", 0.4935, 0.0039, 0.0866], ["Ge", 0.7568, 0.2407, 0.0865], ["Ge", 0.5017, 0.4994, 0.0854], ["Ge", 0.7494, 0.7496, 0.0856], ["Ge", 0.1127, 0.3823, 0.0461], ["Ge", 0.3745, 0.131, 0.0403], ["Ge", 0.1546, 0.8986, 0.034], ["Ge", 0.3826, 0.6359, 0.0421], ["Ge", 0.6257, 0.362, 0.0458], ["Ge", 0.8871, 0.1186, 0.0404], ["Ge", 0.6205, 0.878, 0.0452], ["Ge", 0.8825, 0.6336, 0.0405], ["Ge", 0.9803, 0.2774, 0.9983], ["Ge", 0.3338, 0.0306, 0.9736], ["Ge", 0.0388, 0.7353, 0.9991], ["Ge", 0.2385, 0.5142, 0.0078], ["Ge", 0.5371, 0.2181, 0.9949], ["Ge", 0.743, 0.9998, 0.002], ["Ge", 0.4899, 0.7818, 0.996], ["Ge", 0.7638, 0.4801, 0.0088], ["O", 0.4888, 0.2284, 0.6139], ["O", 0.3863, 0.6998, 0.682], ["O", 0.4755, 0.7726, 0.7674], ["O", 0.1444, 0.6115, 0.4554], ["Ga", 0.7934, 0.2169, 0.8475], ["Ga", 0.8653, 0.9605, 0.524], ["O", 0.9862, 0.0157, 0.4897], ["Ga", 0.7253, 0.3616, 0.9329], ["Ga", 0.6892, 0.2493, 0.7163], ["O", 0.8758, 0.2743, 0.5521], ["O", 0.3594, 0.7243, 0.478], ["O", 0.1149, 0.0099, 0.8546], ["O", 0.6597, 0.1177, 0.9811], ["O", 0.8595, 0.9814, 0.742], ["Ga", 0.3488, 0.4725, 0.9198], ["Ga", 0.6223, 0.8516, 0.7623], ["Ga", 0.4006, 0.0322, 0.7586], ["O", 0.8474, 0.3655, 0.9772], ["O", 0.5722, 0.7413, 0.9509], ["O", 0.319, 0.4064, 0.619], ["Ga", 0.0657, 0.1646, 0.8317], ["Ga", 0.7495, 0.7694, 0.8407], ["Ga", 0.3567, 0.2635, 0.8492], ["Ga", 0.6053, 0.9786, 0.5204], ["Ga", 0.1991, 0.2495, 0.763], ["Ga", 0.5885, 0.0917, 0.609], ["Ga", 0.6429, 0.4735, 0.7608], ["Ga", 0.0751, 0.1532, 0.6631], ["Ga", 0.9886, 0.7822, 0.5775], ["O", 0.0556, 0.2134, 0.8849], ["Ga", 0.7827, 0.4989, 0.8431], ["Ga", 0.0147, 0.6545, 0.8177], ["O", 0.159, 0.8082, 0.6961], ["O", 0.2458, 0.0391, 0.9306], ["O", 0.7405, 0.6129, 0.6768], ["Ga", 0.5717, 0.1558, 0.9151], ["O", 0.0364, 0.7919, 0.7841], ["Ga", 0.6582, 0.8577, 0.9149], ["O", 0.7642, 0.7874, 0.783], ["O", 0.0392, 0.4714, 0.9123], ["O", 0.5736, 0.9649, 0.6389], ["O", 0.8614, 0.6405, 0.8376], ["O", 0.5899, 0.2961, 0.5298], ["Ga", 0.8859, 0.571, 0.7033], ["O", 0.611, 0.15, 0.446], ["O", 0.9085, 0.1799, 0.6517], ["Ga", 0.3153, 0.1623, 0.6886], ["O", 0.9084, 0.1178, 0.8248], ["Ga", 0.3256, 0.5204, 0.5777], ["Ga", 0.6827, 0.4811, 0.6513], ["O", 0.6379, 0.526, 0.8151], ["Ga", 0.2201, 0.6947, 0.6582], ["Ga", 0.9276, 0.373, 0.7679], ["O", 0.3023, 0.2461, 0.5537], ["O", 0.7438, 0.0645, 0.5096], ["Ga", 0.2692, 0.6911, 0.8639], ["O", 0.5304, 0.5089, 0.6329], ["Ga", 0.9083, 0.8778, 0.9258], ["O", 0.5759, 0.3004, 0.9475], ["Ga", 0.8504, 0.0353, 0.6795], ["O", 0.9568, 0.5448, 0.6503], ["O", 0.1329, 0.6133, 0.9816], ["O", 0.7054, 0.8667, 0.5415], ["Ga", 0.0759, 0.4425, 0.6643], ["Ga", 0.1009, 0.0678, 0.9102], ["O", 0.1066, 0.6799, 0.8629], ["O", 0.2505, 0.6618, 0.7579], ["Ga", 0.5864, 0.4698, 0.5258], ["Ga", 0.423, 0.3525, 0.7503], ["O", 0.6908, 0.1219, 0.8151], ["O", 0.052, 0.2689, 0.7863], ["O", 0.1632, 0.189, 0.7108], ["Ga", 0.841, 0.2585, 0.608], ["O", 0.5427, 0.5286, 0.4727], ["O", 0.8009, 0.4886, 0.7465], ["O", 0.6539, 0.7382, 0.4687], ["O", 0.8297, 0.2391, 0.7466], ["O", 0.3581, 0.1926, 0.7573], ["O", 0.6018, 0.87, 0.8255], ["O", 0.8352, 0.6922, 0.5882], ["O", 0.0911, 0.3141, 0.6316], ["Ga", 0.4652, 0.2273, 0.5572], ["Ga", 0.4503, 0.8042, 0.8227], ["O", 0.5957, 0.9986, 0.8959], ["Ga", 0.0085, 0.8384, 0.6694], ["Ga", 0.2363, 0.2716, 0.6058], ["O", 0.373, 0.3789, 0.4517], ["O", 0.6995, 0.1019, 0.6917], ["Ga", 0.8845, 0.5409, 0.599], ["O", 0.4907, 0.5188, 0.7426], ["Ga", 0.6836, 0.7243, 0.5659], ["Ga", 0.1186, 0.3358, 0.9138], ["O", 0.2658, 0.6146, 0.9131], ["O", 0.5054, 0.9505, 0.4783], ["O", 0.7219, 0.1615, 0.5905], ["O", 0.9874, 0.0039, 0.9402], ["O", 0.7346, 0.2269, 0.8986], ["O", 0.8418, 0.3615, 0.8226], ["Ga", 0.6218, 0.5967, 0.9201], ["O", 0.2374, 0.1772, 0.8227], ["O", 0.6733, 0.515, 0.9663], ["Ga", 0.49, 0.5079, 0.8394], ["O", 0.0073, 0.4376, 0.7177], ["O", 0.3144, 0.8417, 0.8522], ["O", 0.4895, 0.1812, 0.866], ["O", 0.9372, 0.9295, 0.5711], ["O", 0.7683, 0.8995, 0.9589], ["Ga", 0.2904, 0.367, 0.512], ["O", 0.4201, 0.3803, 0.8162], ["O", 0.6365, 0.346, 0.6755], ["O", 0.4007, 0.0285, 0.7004], ["O", 0.7861, 0.2992, 0.4803], ["O", 0.4936, 0.5071, 0.8974], ["Ga", 0.0739, 0.57, 0.5226], ["O", 0.7417, 0.501, 0.534], ["O", 0.3241, 0.6564, 0.6086], ["O", 0.0163, 0.0027, 0.678], ["O", 0.1831, 0.5511, 0.6846], ["O", 0.2113, 0.4923, 0.5373], ["O", 0.0403, 0.527, 0.7858], ["Ga", 0.0949, 0.6165, 0.9199], ["Ga", 0.5667, 0.9893, 0.6933], ["Ga", 0.4708, 0.6642, 0.6352], ["O", 0.7882, 0.4163, 0.6154], ["O", 0.5187, 0.0692, 0.5567], ["O", 0.9825, 0.4811, 0.4826], ["Ga", 0.8985, 0.8269, 0.7548], ["O", 0.4198, 0.0038, 0.8158], ["O", 0.8394, 0.8793, 0.6576], ["Ga", 0.4052, 0.6565, 0.7363], ["Ga", 0.5138, 0.6893, 0.4883], ["O", 0.2331, 0.1387, 0.638], ["Ga", 0.5653, 0.0412, 0.8397], ["O", 0.5912, 0.3177, 0.7559], ["O", 0.1981, 0.2726, 0.4794], ["Ga", 0.1558, 0.5234, 0.744], ["O", 0.9951, 0.7422, 0.9437], ["O", 0.4259, 0.4432, 0.5412], ["O", 0.0778, 0.7581, 0.6261], ["O", 0.6445, 0.7147, 0.8814], ["O", 0.5664, 0.0034, 0.7524], ["O", 0.6108, 0.7327, 0.6194], ["Ga", 0.7338, 0.2128, 0.5313], ["O", 0.6322, 0.8335, 0.7053], ["O", 0.0847, 0.2485, 0.9608], ["O", 0.5554, 0.6484, 0.5418], ["O", 0.3925, 0.8839, 0.973], ["O", 0.734, 0.4834, 0.8952], ["Ga", 0.7147, 0.776, 0.6613], ["O", 0.8107, 0.8654, 0.8817], ["O", 0.8535, 0.865, 0.4548], ["O", 0.2764, 0.3494, 0.8912], ["O", 0.058, 0.7215, 0.5331], ["Ga", 0.8197, 0.0997, 0.7773], ["Ga", 0.4671, 0.3604, 0.6467], ["Ga", 0.2561, 0.9859, 0.8292], ["O", 0.4498, 0.1282, 0.9551], ["O", 0.3101, 0.4287, 0.9707], ["Ga", 0.8704, 0.4122, 0.5194], ["O", 0.2486, 0.9445, 0.7721], ["O", 0.4026, 0.6444, 0.8346], ["O", 0.9771, 0.4861, 0.559], ["Ga", 0.1774, 0.811, 0.7516], ["O", 0.258, 0.4012, 0.7545], ["O", 0.3991, 0.304, 0.6925], ["O", 0.9322, 0.7292, 0.7114]]}, "definitions": "The barrier for holes is the channel's valence edge less the insulator's, and that for electrons is the insulator's conduction edge less the channel's. By our own rule, the glass's valence edge passes over one filled level for every 20 anions, which in oxides usually puts it 0.2 to 0.7 eV under the highest, and with nitrogen can put it further. Its conduction edge passes over up to as many empty levels that are spread over fewer than ten atoms.", "run_times": ["r²SCAN and HSE06 on the channel's crystal in our DFT code (8 atoms): 44 s on 16 vCPUs (Intel Xeon).", "melt, quench and vibrations of the glass with PET-MAD, 6 runs (125 atoms): 2,142 to 2,286 s each on 4 vCPUs (AMD EPYC).", "r²SCAN relaxation of the glass in our DFT code, 6 runs (125 atoms): 135 to 645 s each on 16 vCPUs (AMD EPYC, Intel Xeon).", "levels of the glass in our DFT code, once with HSE06 and twice with dielectric-dependent PBE0, 6 runs (125 atoms): 434 to 827 s each on 16 vCPUs (AMD EPYC).", "melt and quench of the insulator on the channel with PET-MAD, 10 runs (254 atoms): 618 to 1,882 s each on 16 vCPUs (AMD EPYC, Intel Xeon).", "r²SCAN relaxation of the stack in our DFT code, 10 runs (254 atoms): 312 to 613 s each on 16 vCPUs (AMD EPYC, Intel Xeon)."]}